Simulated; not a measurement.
{"formula": "YRh2Si", "space_group": "P6_3/mmc", "property": "phonon-limited electrical resistivity", "method": {"name": "Harmonic phonons and their coupling to the electrons by linear response in r²SCAN, without spin–orbit coupling, and then the Boltzmann equation, whose result our own script scales to the converged plasma energy", "program": "dft", "known_error": "In our tests it gave 0.35 to 1.6 times the measured resistivities of 37 compounds, and typically 0.85 times."}, "notes": ["The mesh of phonons stands for a supercell 11 Å wide. The electrons' smearing of 0.4 eV, with which the phonons were calculated, can hide a weak charge-density wave. For the sums over the Fermi surface, the phonons and their coupling were interpolated onto a much denser mesh.", "The resistivity that is given without an axis is the inverse of the conductivity's mean over directions, the mean free path is a mean too, and the plasma energy a root mean square.", "In our tests on 20 superconductors, λ in r²SCAN was typically 1.5 times the value inferred from experiment.", "The remaining notes are on the crystal's structure and ground state.", "A real form can lie above another if it is made at high pressure or temperature. DFT can also misrank two forms, as r²SCAN puts rutile above anatase, and hcp Co above bcc."], "caution": "Some of these results are doubtful; see the notes after them.", "values": {"resistivity_300K_microohm_cm": 36, "resistivity_by_axis_300K_microohm_cm": {"a": 100, "c": 16}, "resistivity_rise_300K_percent_per_K": 0.37, "resistivity_77K_microohm_cm": 5.8, "resistivity_of_8nm_wire_along_best_of_three_axes_300K_microohm_cm": 21, "current_weighted_mean_free_path_300K_nm": 7.5, "drude_lifetime_300K_fs": 14, "electronic_thermal_conductivity_by_wiedemann_franz_300K_W_per_m_K": 20, "plasma_energy_eV": 3.1, "plasma_energy_by_axis_eV": {"a": 1.7, "c": 4.9}, "root_mean_square_fermi_speed_1e6_m_per_s": 0.49, "states_of_both_spins_at_fermi_level_per_eV_per_atom": 0.27, "electron_phonon_coupling_lambda": 0.3, "transport_electron_phonon_coupling": 0.32, "phonon_energy_below_which_half_of_the_transport_coupling_lies_meV": 15, "phonon_energy_below_which_half_of_the_resistivity_at_77K_lies_meV": 12}, "structure": {"cell": {"a": 5.516, "c": 15.04}, "sites": [["Y", "2c", "1/3", "2/3", 0.25], ["Y", "4f", "1/3", "2/3", 0.0365], ["Rh", "12k", 0.1662, 0.3324, 0.6315], ["Si", "2a", 0, 0, 0], ["Si", "2b", 0, 0, 0.25], ["Si", "2d", "1/3", "2/3", 0.75]], "relaxed_in": "r²SCAN", "starting_structure": "a calculated one from the Materials Project"}, "ground_state": {"method": "r²SCAN", "program": "dft", "energy_above_hull_meV_per_atom": 21, "magnetic_order": "none"}, "notes_on_the_results": {"notes": ["The density of states is averaged over much less than 0.1 eV, and a mean over that range differs from it.", "In μΩ cm, the resistivity is 1207 times the transport coupling, λ_tr, over the square of the plasma energy in eV, times 0.95 for how fully 300 K excites the phonons, and times 0.96 for the rest: the current favours the states that scatter least, and the bands change within kT of the Fermi level. The rise with temperature and the value at 77 K are by Ziman's formula, which at 77 K lay 10 to 80% above the full Boltzmann equation in our tests.", "The wire is a square one along c, the best of three directions at right angles, whose walls scatter every electron diffusely. Wires in other directions may differ: in our two tests on cubic metals, they gave up to 7% more in NiAl, and about twice as much in ReO₃.", "The mean free path isn't scaled to the converged plasma energy, and its convergence with the mesh for the Fermi surface wasn't checked. With an eighth of the points on the mesh for the Fermi surface, the resistivity comes out within 1%, and changes by up to 2% along single directions, and the wire's differs by under 1%. The density of states on the mesh for the Fermi surface is 4% above the converged one, so λ is probably about as much too high. The figure that is given for the states at the Fermi level is the converged one, and not the mesh's. The phonons' own mesh wasn't refined. At q = (0, 0, 0.5) and q = (0.5, 0, 0.5) in the reciprocal axes of the cell that is given, where a distortion would double the primitive cell, the phonons are merely interpolated, so an instability there could be missed.", "The remaining notes are on the crystal's structure and ground state.", "The crystal lies 21 meV per atom above another structure of this formula, one built by analogy with a form of CeRh₂Si, in space group Cmcm."]}, "run_times": {"this_property": ["r²SCAN single point (24 atoms, 32 k-points): 11 s on 4 vCPUs (AMD EPYC).", "r²SCAN single point (24 atoms, 324 k-points): 17 s on 16 vCPUs (AMD EPYC).", "r²SCAN relaxation (24 atoms, 147 k-points, 2 steps): 10 s on 16 vCPUs (AMD EPYC).", "r²SCAN DFPT electron–phonon coupling with its ground state, Boltzmann resistivity and Eliashberg equations (24 atoms, 108 k-points, 4-point q-mesh, 2,048-point fine k- and q-mesh): 43 min on 60 vCPUs (Intel Xeon).", "Together these used 44 vCPU-hours."]}}